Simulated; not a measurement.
{"material": "amorphous In₃₆Zn₃₅Ge₂₉ oxide", "family": "amorphous oxide semiconductors", "design": {"base": "Zn", "second": "In", "second_percent": 36, "third": "Ge", "third_percent": 29, "fourth": null, "fourth_percent": 0}, "nominal_atomic_percent": {"Ge": 11.74, "In": 14.57, "O": 59.51, "Zn": 14.17}, "method": "One cell of this glass, which learned potentials quenched from the melt and DFT then relaxed. One cell's values scatter about the glass's. Springs kept the hot anions from pairing. So fast a quench leaves more disorder than a real glass has, and the composition may really crystallise or unmix. VASP then calculated the cells in r²SCAN+rVV10 at one k-point, without spin. A cell counts as relaxed if no force is over 0.15 eV/Å. A learned potential proposes how the ions follow a strain or a field, and directions in which it slides are pinned. That can leave one cell's modulus a fifth too high. The moduli are Voigt's averages, an upper bound. Neighbours are counted within 1.32 times the cation's usual distance to its three nearest anions, and their means are over the cations. The mean bond length averages each kind of bond's median. The formation energy is from the elements' crystals and molecules, whose runs had their own cutoff and k-meshes, with no correction. The electrons' responses are plain r²SCAN's. ε∞ is from our DFT code, by perturbation theory on a 3×3×3 mesh, with the cells as VASP had relaxed them. The ions' part of κ is VASP's, with Born charges from a finite field at one k-point. The spectrum is VASP's, of independent electrons on a 3×3×3 mesh, with the empty bands raised by HSE06's shift. Tauc's line is fitted where α is 30,000 to 200,000 per cm, and no gap is given where it ends well below the cells' lowest transitions. The index is at 633 nm, from our DFT code's ε∞, with that spectrum's dispersion.", "check_against_measurements": {"summary": "Against measurements on dense films and bulk glasses of oxides and oxynitrides, this method's mean error, and its root-mean-square error in a change, were: density 1% low and 5% (45 cases); Young's modulus 18% low and 21% (29 cases); index 1% high and 3% (34 cases); dielectric constant κ 3% low and 37% (76 cases); Tauc gap 13% low and 23% (31 cases, and 1 with no value). Over amorphous materials of all sorts, they were 1% high and 2% for 50 bond lengths, and 1% high and 13% for 53 coordination numbers. No formation energy or thermal conductivity was compared. Those cases had ε∞ from VASP's finite field at one k-point, so the index and κ with our DFT code's ε∞ haven't been compared with measurements.", "properties": {"density": {"bar": "met", "least_change_taken_as_resolved": "12%"}, "Young's modulus": {"bar": "missed, with an error in a change of 21% (23% among films), against a bar of 11% and 64% for predicting no change", "least_change_taken_as_resolved": "26%"}, "refractive index": {"bar": "missed, with an error in a change of 4.1% among films, against a bar of 3.5% and 19% for predicting no change", "least_change_taken_as_resolved": "7%"}, "dielectric constant κ": {"bar": "missed, with an error in a change of 37% (45% among films), against a bar of 15% and 90% for predicting no change", "least_change_taken_as_resolved": "57%"}, "mean bond length": {"bar": "missed, with an error in a change of 2.7% among films, against a bar of 2% and 22% for predicting no change", "least_change_taken_as_resolved": "4%"}, "mean coordination number": {"bar": "missed, with an error in a change of 13% (15% among films), against a bar of 10% and 69% for predicting no change", "least_change_taken_as_resolved": "17%"}}}, "atoms_in_the_cell": {"Ge": 11, "In": 16, "O": 60, "Zn": 14}, "density_g_per_cm3": 5.671, "youngs_modulus_gpa": 85.717, "mean_coordination": 4.78, "mean_bond_length_angstrom": 2.023, "formation_energy_ev_per_atom": -1.714, "static_dielectric_constant": 12.081, "refractive_index": 2.011, "bulk_modulus_gpa": 75.466, "shear_modulus_gpa": 32.699, "electronic_dielectric_constant": 3.869, "hse06_gap_between_levels_at_gamma_ev": 2.714, "failures": [], "structure_from_the_learned_potential": {"cubic_cell_side_angstrom": 10.998, "positions_angstrom": {"Ge": [[4.055, 6.425, 1.115], [5.781, 3.344, 3.89], [3.732, 8.102, 3.518], [0.857, 6.344, 6.246], [1.079, 3.486, 5.057], [0.868, 10.854, 1.329], [4.034, 2.261, 8.344], [9.219, 6.937, 2.4], [4.849, 0.286, 4.343], [6.727, 0.262, 0.057], [8.859, 7.345, 10.187]], "In": [[2.872, 2.483, 2.451], [5.471, 5.609, 9.546], [7.427, 2.405, 8.578], [2.487, 4.368, 10.407], [0.286, 9.372, 4.331], [10.492, 1.957, 10.221], [0.931, 7.46, 1.212], [7.532, 0.481, 5.496], [2.525, 9.31, 6.581], [3.748, 10.499, 1.1], [6.487, 8.138, 1.019], [2.96, 7.472, 9.006], [8.283, 9.996, 3.074], [6.606, 6.475, 4.006], [5.821, 8.122, 6.628], [0.033, 9.711, 9.371]], "O": [[10.513, 7.922, 10.45], [2.384, 8.86, 4.333], [7.703, 8.037, 2.881], [5.529, 4.778, 4.883], [8.305, 6.773, 0.791], [3.777, 2.697, 10.031], [3.936, 0.607, 2.909], [0.45, 3.937, 10.223], [5.642, 1.55, 8.052], [10.795, 5.473, 7.284], [2.396, 6.622, 0.004], [3.474, 5.486, 8.817], [1.94, 3.98, 1.459], [0.07, 0.716, 8.592], [7.816, 0.532, 9.699], [5.868, 6.102, 7.548], [10.642, 5.953, 1.802], [6.705, 10.039, 7.039], [9.236, 9.912, 5.038], [6.357, 10.363, 4.165], [3.619, 3.357, 7.084], [10.572, 3.391, 4.068], [4.613, 8.992, 2.251], [0.582, 2.715, 6.562], [6.47, 3.852, 9.768], [4.891, 7.594, 4.75], [8.677, 1.341, 6.908], [8.253, 4.086, 6.388], [9.311, 3.12, 8.949], [4.387, 4.871, 0.369], [10.869, 7.589, 5.447], [5.141, 10.663, 10.613], [9.93, 2.512, 1.288], [7.514, 8.439, 9.914], [10.607, 10.939, 0.131], [6.617, 1.789, 0.888], [4.905, 7.385, 10.746], [3.136, 0.761, 8.078], [1.829, 9.386, 1.107], [0.872, 10.532, 6.085], [9.545, 9.299, 7.886], [2.227, 2.423, 4.367], [8.722, 6.069, 9.014], [7.418, 3.554, 3.322], [8.639, 5.887, 3.675], [8.524, 1.025, 3.468], [7.581, 7.249, 5.904], [2.926, 6.874, 2.48], [4.8, 3.256, 2.465], [1.559, 5.167, 5.114], [5.687, 1.828, 4.873], [4.087, 10.614, 5.74], [10.321, 8.411, 2.547], [2.252, 7.197, 6.87], [0.307, 0.055, 2.97], [5.575, 6.501, 2.127], [1.858, 9.164, 8.739], [4.275, 8.794, 7.805], [2.166, 1.001, 0.969], [7.381, 10.072, 1.168]], "Zn": [[10.096, 10.967, 6.9], [7.815, 9.876, 8.611], [8.832, 4.195, 4.551], [0.038, 4.127, 1.39], [10.291, 4.895, 9.03], [8.079, 2.339, 1.987], [4.888, 10.734, 7.674], [4.591, 4.874, 6.657], [9.184, 8.257, 6.199], [10.338, 1.702, 3.216], [1.503, 1.166, 7.229], [5.366, 3.161, 0.326], [9.775, 3.091, 6.996], [7.845, 5.741, 7.214]]}}, "structure_relaxed_by_dft": {"cubic_cell_side_angstrom": 10.972, "positions_angstrom": {"Ge": [[4.035, 6.403, 1.111], [5.735, 3.345, 3.912], [3.725, 8.092, 3.503], [0.872, 6.335, 6.214], [1.104, 3.475, 5.065], [0.855, 10.829, 1.317], [4.021, 2.252, 8.308], [9.189, 6.922, 2.407], [4.829, 0.27, 4.327], [6.741, 0.278, 0.042], [8.835, 7.331, 10.163]], "In": [[2.857, 2.461, 2.43], [5.483, 5.608, 9.527], [7.413, 2.449, 8.48], [2.478, 4.35, 10.372], [0.299, 9.371, 4.32], [10.412, 1.937, 10.202], [0.934, 7.435, 1.216], [7.51, 0.48, 5.47], [2.535, 9.298, 6.578], [3.741, 10.476, 1.054], [6.462, 8.134, 1.013], [2.983, 7.455, 8.994], [8.29, 9.97, 3.056], [6.584, 6.446, 3.999], [5.821, 8.122, 6.602], [0.043, 9.682, 9.358]], "O": [[10.495, 7.895, 10.431], [2.383, 8.858, 4.324], [7.674, 8.017, 2.878], [5.475, 4.783, 4.904], [8.276, 6.748, 0.79], [3.779, 2.686, 10.002], [3.919, 0.589, 2.881], [0.444, 3.921, 10.194], [5.636, 1.553, 8.014], [10.754, 5.464, 7.231], [2.386, 6.593, 10.965], [3.482, 5.459, 8.771], [1.933, 3.97, 1.454], [0.066, 0.709, 8.587], [7.835, 0.572, 9.664], [5.842, 6.116, 7.532], [10.615, 5.941, 1.808], [6.705, 10.023, 7.017], [9.224, 9.89, 5.034], [6.343, 10.328, 4.136], [3.581, 3.332, 7.033], [10.535, 3.382, 4.124], [4.599, 8.972, 2.212], [0.626, 2.733, 6.592], [6.463, 3.843, 9.73], [4.886, 7.589, 4.735], [8.668, 1.331, 6.878], [8.185, 4.028, 6.434], [9.294, 3.121, 8.916], [4.38, 4.852, 0.356], [10.86, 7.576, 5.41], [5.158, 10.635, 10.553], [9.897, 2.505, 1.296], [7.483, 8.424, 9.887], [10.544, 10.898, 0.143], [6.596, 1.79, 0.901], [4.879, 7.38, 10.712], [3.131, 0.737, 8.082], [1.821, 9.359, 1.094], [0.878, 10.515, 6.078], [9.532, 9.249, 7.881], [2.195, 2.367, 4.343], [8.698, 6.053, 8.987], [7.381, 3.558, 3.353], [8.621, 5.864, 3.689], [8.512, 1.025, 3.468], [7.571, 7.226, 5.889], [2.904, 6.859, 2.477], [4.774, 3.255, 2.468], [1.601, 5.155, 5.093], [5.663, 1.814, 4.872], [4.089, 10.575, 5.743], [10.285, 8.415, 2.541], [2.267, 7.18, 6.856], [0.325, 0.073, 2.968], [5.562, 6.479, 2.115], [1.865, 9.14, 8.727], [4.288, 8.768, 7.809], [2.15, 1.0, 0.929], [7.391, 10.055, 1.153]], "Zn": [[10.071, 10.923, 6.887], [7.81, 9.872, 8.591], [8.794, 4.182, 4.591], [0.029, 4.125, 1.362], [10.276, 4.885, 8.992], [8.048, 2.356, 2.01], [4.894, 10.691, 7.722], [4.499, 4.918, 6.686], [9.175, 8.226, 6.183], [10.325, 1.715, 3.223], [1.5, 1.148, 7.225], [5.362, 3.156, 0.322], [9.778, 3.061, 6.966], [7.809, 5.726, 7.203]]}}, "run_times": ["r²SCAN response to a field in our DFT code, 4 runs (96 to 101 atoms): 26 to 28 s each on one H100."]}